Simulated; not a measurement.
{"formula": "Ti11Co4Pd9", "space_group": "Cmmm", "property": "Bader charges", "method": {"name": "r²SCAN, with Bader's analysis of the density", "program": "our DFT code", "known_error": "In our tests on over 100 crystals, our DFT code's and VASP's mean charges of an element differed by 0.01 e in the median, and by about 0.3 e at most, in perchlorates, where our DFT code's match a calculation with all the electrons."}, "notes": ["Sites are numbered by element in the order of the structure's list, and are given only where an element's atoms differ by 0.05 e or more.", "A Bader charge is not an oxidation state: in a salt it's usually smaller, and in an alloy it also counts how the atoms share the space.", "Our own script averages the atoms' charges, and gives any maximum of the density on a bond between two like atoms of a non-metal or metalloid to those atoms.", "Electrons between the atoms, as in an electride, count as an atom's unless the density has a maximum there.", "The remaining notes are on the crystal's structure and ground state.", "r²SCAN puts the magnetic metals Cr, Fe and Co too low in energy beside many of their compounds, so one that has been made can seem unstable, most of all where that element is among its competing phases.", "r²SCAN can give a metal moments that are too large, or that the real one lacks, and can choose the wrong order."], "caution": "The crystal's structure or ground state is in some doubt; see the notes after the results.", "structure": {"cell": {"a": 13.059, "b": 18.744, "c": 2.864}, "sites": [["Ti", "2a", 0, 0, 0], ["Ti", "4g", 0.3089, 0, 0], ["Ti", "4i", 0, 0.1517, 0], ["Ti", "4i", 0, 0.3663, 0], ["Ti", "8p", 0.2475, 0.1716, 0], ["Co", "8q", 0.1462, 0.3978, 0.5], ["Pd", "2c", 0.5, 0, 0.5], ["Pd", "8q", 0.1063, 0.2542, 0.5], ["Pd", "8q", 0.1482, 0.0739, 0.5]], "relaxed_in": "r²SCAN", "starting_structure": "a calculated one from the Alexandria database"}, "values": {"mean_charges_e": {"Ti": 1.37, "Co": -1.13, "Pd": -1.17}, "charges_of_unlike_sites_e": {"Ti1": 1.26, "Ti2": 1.41, "Ti3": 1.33, "Ti4": 1.4, "Ti5": 1.38, "Pd1": -0.87, "Pd2": -1.2, "Pd3": -1.22}, "mean_basin_volumes_Å3": {"Ti": 10.1, "Co": 14.8, "Pd": 20.0}}, "ground_state": {"method": "r²SCAN", "program": "our DFT code", "energy_above_hull_meV_per_atom": 43, "magnetic_order": "ferromagnetic", "kind_of_order_is_decided_in_this_method": false}, "notes_on_the_results": {"notes": ["The remaining notes are on the crystal's structure and ground state.", "The magnetic order is undecided, since the lowest states are too close to rank with confidence."]}, "run_times": {"this_property": ["Our DFT code, r²SCAN single point with Bader charges (24 atoms, 264 k-points, spin-polarised): 4.1 min on 16 vCPUs (Intel Xeon)."]}}